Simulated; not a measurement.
{"film": "amorphous In–Ga–Zn oxide (In:Ga:Zn = 1:2:1)", "defect": "one H in an oxygen vacancy", "method": "Plane-wave PAW DFT in VASP 6.6.1, with the potentials In_d, Ga_d_GW, Zn, O and H, at 450 eV, in a periodic amorphous cell of about 72 metal atoms, made self-consistent at the one k-point (¼, ¼, ¼). Each run begins with a rough one in PBEsol, which in a charged cell gives a BRMIX warning, as it starts from neutral atoms. Every run is a single point at a structure that r²SCAN relaxed in our DFT code, in a cell that a learned potential had quenched. A defect's structure is a minimum from a search about one site. It needn't be the lowest there, nor its charge the stable one. The cell has one defect for about 100 O, and a uniform background cancels any charge. Its O are matched to the perfect film's by the least movement, which also names any vacant site, and a distance from the defect is from the nearest of that site and its H. r²SCAN and LAK are meta-GGAs, and HSE06 is a screened hybrid. A shift is a core electron's binding energy, as XPS sees it, less its element's mean in the perfect cell. An initial-state shift has no hole, and is that of the depth of r²SCAN's 1s level, for the metals too. A shift with the hole comes from the cost in total energy of taking an electron from one atom's O 1s, In 3d, Ga 2p or Zn 2p shell and out of the cell, while the valence electrons relax, without spin, and the atoms and the other core electrons are held. That cost less the 1s level's depth is set against its mean over eight O, or two atoms of that metal, drawn at random from the perfect cell, and the difference is added to the initial-state shift. A defect's cell is aligned with the perfect one on the levels of the half of the atoms that lie furthest from the defect. The atoms described are any hydroxyl's O, the nearest metal to any H on metal and, where electrons are trapped, the nearby metal or pair of metals whose spheres gain most s electrons in r²SCAN. Beside an H, those must also match the metals that hold the electrons in our DFT code. If that leaves no O or no metal, the most changed one is added, which is that within 4 Å whose 1s level the defect moves most, up or down. In, Ga and Zn count as bonded to O within 2.65, 2.35 and 2.5 Å, and to H within 2.45, 2.2 and 2.25, and H to O within 1.3.", "film's_making": "The film is modelled by 8 cubic, periodic and stoichiometric cells of 171 atoms, with no surface and no hydrogen of their own. A learned potential cooled each from a melt, at 10 K/ps from 1,900 to 700 K, at no pressure. r²SCAN relaxed the cells to zero pressure, though a cube keeps a shear stress of about 1 GPa, and aged them: it put a vacancy (neutral, and +2) or a proton at each O, or a hydride beside each metal atom, relaxed, undid that and relaxed again, and kept any form that was over 0.04 eV lower with no O–O or metal–metal bond. A wider search can still find lower ones. A sputtered or ALD film isn't made so, and its structure may differ.", "known_errors": "An initial-state shift can have the wrong sign beside a defect: in our first 450 or so defects, r²SCAN's hole added 0.4 to 1.0 eV at a hydroxyl, and took 0.3 to 1.0 eV from a metal with trapped electrons, 0.2 ± 0.1 from a hydride's metal and 0.1 ± 0.2 from an O beside a vacancy. Beside a charged defect that was alone, with no free carriers, the shifts would be roughly 0.2 eV higher for each positive charge and lower for each negative one, which can be 100% of them, and that isn't added. The few drawn atoms leave the zero of the shifts with a hole unsure by about 0.04 eV, or 8% of a shift of 0.5 eV. In five defects' cells, a cutoff of 600 eV or four k-points moved r²SCAN's shifts by at most 0.01 eV, or 2% of their mean size. Between gases, such shifts were within about 5% of those of PySCF with all electrons, though each metal had only two or three gases. No larger cell was tried, and no second code has repeated a film.", "lab_check": "Against hydroxyls' measured O 1s shifts in eight crystalline hydroxides and oxyhydroxides, r²SCAN's were 14% (0.16 eV) off on average, mostly too small, which passes our bar of 25%. LAK's and HSE06's were 12% off. In amorphous InGaZnO₄, ZnGa₂O₄ and ZnAl₂O₄, seven separations of O 1s from a metal's line, less the same in that metal's own oxide, were 92% (0.23 eV) off in r²SCAN, which misses that bar, though the sources themselves scatter by 0.1 to 0.3 eV. The shifts of metal–metal bonds in GaSe and InSe had the right sign and were 33% too small, but are too few for a test. No shift at a vacancy or a hydride was checked.", "series": "XPS shifts: single H atoms in oxygen vacancies in amorphous In–Ga–Zn oxide (In:Ga:Zn = 1:2:1)", "cell": {"name": "cell 5, site 157", "atoms_with_no_defect": "In18 Ga36 Zn18 O99", "side_Å": 13.03, "film's_density_g/cm³": 5.66}, "charge": "−1", "hydrogen_is": "H on metal", "metals_about_the_vacant_site_in_the_perfect_film": "In2GaZn", "atoms_within_4_Å_of_the_defect_or_described_below,_by_their_numbers_in_this_cell,_xyz_in_Å": "the vacant site: 0.07 -0.23 -0.43; H 170: 0.00 0.00 0.00; Zn 68: -1.11 1.26 -0.09; In 2: 1.24 -0.06 1.54; In 13: 0.64 -2.45 -0.77; Ga 33: -0.31 0.25 -2.86; O 103: -0.17 -1.56 -2.60; O 166: 1.23 1.16 -2.36; O 132: -1.61 1.30 -1.96; O 165: -2.60 0.50 0.89; O 147: 1.28 -2.19 1.30; O 154: 2.87 0.51 0.34; O 134: -0.33 -0.68 2.92; O 74: 0.91 1.93 2.23; O 145: -0.73 3.10 0.46; O 149: 2.65 -2.05 -1.03; Ga 19: -2.09 -0.31 2.49; O 168: -1.29 -3.27 -0.94; In 7: 3.19 -0.12 -1.76; O 161: -2.14 -2.28 1.61; Ga 28: -2.81 -2.71 -0.09; Zn 58: 1.12 3.48 1.09; O 87: -3.59 -1.35 -1.07; Zn 55: 2.36 -1.84 -4.10", "about_this_form": ["A wider search in r²SCAN has since found a lower form at this site and charge.", "In r²SCAN this form's highest filled level lies over the conduction edge or within 0.3 eV of it, so in a larger cell the band may take its electrons.", "Its H is bonded as at charge +1, and metals nearby trap the two further electrons. Except in Ga-rich films with no In, such forms nearly always lie over their site's form at +1 in HSE06, even with the Fermi level at the conduction edge."], "atoms": [{"line": "O 1s of atom 166", "is": "the most changed O within 4 Å", "neighbours_(and_how_many_O_each_metal_has)": "Ga at 1.82 Å (4 O), Ga at 1.86 Å (4 O), In at 2.42 Å (5 O)", "from_the_defect_Å": 2.65, "in_the_perfect_film": "Ga at 1.84 Å (4 O), Ga at 1.88 Å (5 O), In at 2.18 Å (5 O)", "moved_from_there_Å": 0.3, "initial-state_shift_in_r²SCAN_eV": -0.23, "of_which_the_change_from_the_perfect_film_eV": -0.31, "shift_with_the_hole_eV": {"r²SCAN": -0.38, "LAK": -0.36, "HSE06": -0.43}}, {"line": "Zn 2p of atom 68", "is": "the nearest metal to an H on metal", "neighbours": "O at 1.93, 1.95 and 1.96 Å; H at 1.68 Å; nearest metal Ga at 3.05 Å", "from_the_defect_Å": 1.68, "in_the_perfect_film": "O at 1.92, 1.93, 1.96 and 1.99 Å; nearest metal Ga at 2.90 Å", "moved_from_there_Å": 0.08, "initial-state_shift_in_r²SCAN_eV": 0.4, "of_which_the_change_from_the_perfect_film_eV": 0.55, "shift_with_the_hole_eV": {"r²SCAN": -0.03, "LAK": -0.1, "HSE06": -0.06}}, {"line": "Zn 2p of atom 55", "is": "a metal with a share of the trapped electrons", "neighbours": "O at 2.06 and 2.06 Å; nearest metal Ga at 2.95 Å", "from_the_defect_Å": 4.62, "in_the_perfect_film": "O at 1.96, 2.03, 2.09 and 2.17 Å; nearest metal Ga at 2.93 Å", "moved_from_there_Å": 1.38, "s_electrons_gained_in_r²SCAN": 0.12, "initial-state_shift_in_r²SCAN_eV": 0.75, "of_which_the_change_from_the_perfect_film_eV": 0.15, "shift_with_the_hole_eV": {"r²SCAN": -0.17, "LAK": -0.23, "HSE06": -0.25}}, {"line": "In 3d of atom 7", "is": "a metal with a share of the trapped electrons", "neighbours": "O at 2.14, 2.22, 2.27, 2.42 and 2.45 Å; nearest metal Zn at 3.02 Å", "from_the_defect_Å": 3.4, "in_the_perfect_film": "O at 2.05, 2.07, 2.18, 2.18 and 2.28 Å; nearest metal Zn at 3.38 Å", "moved_from_there_Å": 0.53, "s_electrons_gained_in_r²SCAN": 0.09, "initial-state_shift_in_r²SCAN_eV": -0.08, "of_which_the_change_from_the_perfect_film_eV": -0.22, "shift_with_the_hole_eV": {"r²SCAN": -0.88, "LAK": -0.86, "HSE06": -0.98}}], "other_atoms_within_4_Å": {"columns": "the atom (and its neighbours), its distance from the defect in Å, its initial-state shift in r²SCAN, and the change in that from the perfect film, in eV", "rows": ["In 2 (5 O and 1 H, was 6 O) 1.98 -0.19 0.09", "In 13 (5 O, was 6 O) 2.32 0.13 0.44", "Ga 33 (4 O, was 5 O) 2.51 -0.34 -0.16", "O 103 (InGa2, was InGa2Zn) 2.56 0.55 -0.06", "O 132 (Ga2Zn) 2.73 0.09 0.21", "O 165 (Ga2Zn) 2.80 -0.20 -0.13", "O 147 (In4) 2.85 0.11 0.10", "O 154 (In2Zn) 2.93 -0.81 -0.17", "O 134 (In2Ga) 3.02 -0.52 -0.26", "O 74 (InGaZn) 3.09 -0.35 -0.08", "O 145 (InZn3) 3.22 0.39 0.02", "O 149 (In3) 3.22 -0.68 -0.10", "Ga 19 (5 O) 3.27 -0.23 -0.09", "O 168 (InGa2Zn) 3.37 -0.15 -0.24", "O 161 (In2Ga2) 3.52 0.01 -0.11", "Ga 28 (4 O) 3.81 -0.56 -0.36", "Zn 58 (4 O) 3.82 0.36 -0.07", "O 87 (Ga2Zn) 3.88 -0.36 -0.20"]}, "initial-state_shifts_in_r²SCAN_of_the_cell's_98_O": {"mean_change_from_the_perfect_film_of_the_13_within_4_Å_eV": -0.1, "greatest_eV": {"here": 0.96, "at_the_same_sites_in_the_perfect_film": 1.03}, "number_over_+0.8_eV": {"here": 2, "at_the_same_sites_in_the_perfect_film": 4}}, "rough_addition_to_the_shifts_beside_the_defect_if_it_were_alone,_with_no_background_or_free_carriers,_as_a_point_charge_in_the_film's_calculated_static_permittivity_eV": -0.22, "mean_seconds_for_one_hole_on_16_vCPUs,_with_the_last_two_starting_from_r²SCAN's_orbitals": {"the start in PBEsol": 290, "r²SCAN": 486, "LAK": 547, "HSE06": 3034}, "run_times": ["r²SCAN ground state, with core levels and field gradients, in VASP, 2 runs (171 atoms): 551 to 690 s each on 16 vCPUs (AMD EPYC).", "single points with a core hole in r²SCAN, then LAK, then HSE06, in VASP, 4 runs (171 atoms): 2,767 to 5,453 s each on 16 vCPUs (AMD EPYC).", "LAK ground state, with core levels and field gradients, in VASP (171 atoms): 806 s on 16 vCPUs (AMD EPYC).", "HSE06 ground state, with core levels and field gradients, in VASP (171 atoms): 2,373 s on 16 vCPUs (AMD EPYC)."]}